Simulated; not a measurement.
{"formula": "RbBiGeS4", "space_group": "P2_1/c", "property": "the gap and the moments in a hybrid functional", "method": {"name": "a hybrid functional, starting from the crystal as relaxed in r²SCAN+rVV10", "program": "dft", "settings": {"hybrid": "PBE0"}, "run_in": "PBE0", "as_run": ["The DFT code calculated the crystal as relaxed in r²SCAN+rVV10, with no atom moved, in PBE0, which has 25% exact exchange at every range, with the rest of exchange and correlation from PBE."], "in_general": "Bands and any moments are made self-consistent in the hybrid from the ground state's magnetic order, with atoms held and without spin–orbit coupling. The less a crystal screens, the more exact exchange it needs. In our tests against 125 nonmagnetic solids' measured gaps, HSE06 was mostly nearer where PBE0 gave under 5 eV, which averaged 0.5 too wide. PBE0 was nearer above. Beyond 6.5 eV both fell short. The DFT code gives the levels and the moments, and our own scripts find the band edges among them.", "caveats": ["Spin–orbit coupling, which is left out, may narrow this gap. In our tests on 266 insulators with bismuth, pooled over methods from PBE and r²SCAN to hybrids and G₀W₀, it took 0.45 eV off the gap in the median, and up to 1.7."]}, "notes": ["The DFT code calculated the crystal as relaxed in r²SCAN+rVV10, with no atom moved, in PBE0, which has 25% exact exchange at every range, with the rest of exchange and correlation from PBE."], "structure": {"cell": {"a": 6.57, "b": 6.784, "c": 17.804, "beta": 108.32}, "sites": [["Rb", "4e", 0.225, 0.2505, 0.466], ["Bi", "4e", 0.2626, 0.2052, 0.2205], ["Ge", "4e", 0.2936, 0.7306, 0.8413], ["S", "4e", 0.0859, 0.7527, 0.4167], ["S", "4e", 0.0858, 0.6734, 0.7174], ["S", "4e", 0.4735, 0.5124, 0.1355], ["S", "4e", 0.5025, 0.0037, 0.1445]], "relaxed_in": "r²SCAN+rVV10", "starting_structure": "a measured one from the Crystallography Open Database"}, "values": {"band_gap_by_PBE0_in_eV": 3.25}, "notes_on_the_results": {"notes": ["Band gap (PBE0): 3.25 eV, indirect, from a point near k = (0.21, 0.17, −0.46) to the zone-boundary point k = (0.5, 0, 0). The least direct gap is 3.39 eV, at the zone-boundary point k = (0.5, 0, 0). Spin–orbit coupling, which is left out, may narrow this gap. In our tests on 266 insulators with bismuth, pooled over methods from PBE and r²SCAN to hybrids and G₀W₀, it took 0.45 eV off the gap in the median, and up to 1.7. r²SCAN+rVV10's own gap is 2.11 eV, and its least direct gap is 2.21 eV. Here k is in the reciprocal axes of the conventional cell."]}, "run_times": {"this_calculation": ["PBE0 single point with band energies (28 atoms, 18 k-points, bands at 7 k-points): 85 s on 32 vCPUs (Intel Xeon)."]}}